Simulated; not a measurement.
{"formula": "Ba2MgWO6", "space_group": "Fm-3m", "property": "relaxed structure and ground state", "method": {"name": "AM05", "program": "VASP 6.6.1", "in_general": "The crystal is relaxed with density functional theory in VASP, a plane-wave PAW code, using AM05, a GGA functional, with spin. DFT starts from a learned potential's guess (PET-MAD or PET-OMat) where that lies near the starting structure, and from the starting structure too where the guess goes far. A few collinear magnetic orders are tried wherever a moment survives, and the relaxation keeps the starting symmetry unless such an order lowers it. All this is at 0 K, for perfectly ordered crystals, without zero-point energy, spin–orbit coupling, a Hubbard U or long-range dispersion forces. VASP gives the energies, forces and stresses, and our own optimiser moves the atoms and the cell, with the stress corrected for the finite cutoff."}, "values": {"volume_Å3_per_atom": 13.23, "density_g_per_cm3": 7.26, "band_gap_eV": 2.94, "least_direct_gap_eV": 2.99, "magnetic_order": "none"}, "structure": {"cell": {"a": 8.09}, "sites": [["Ba", "8c", 0.25, 0.25, 0.25], ["Mg", "4a", 0, 0, 0], ["W", "4b", 0.5, 0.5, 0.5], ["O", "24e", 0.2616, 0, 0]], "relaxed_in": "AM05", "starting_structure": "a measured one from the Crystallography Open Database", "before_relaxation": {"space_group": "Fm-3m", "cell": {"a": 8.108}, "sites": [["Ba", "8c", 0.25, 0.25, 0.25], ["Mg", "4a", 0, 0, 0], ["W", "4b", 0.5, 0.5, 0.5], ["O", "24e", 0.262, 0, 0]]}}, "measured": ["Measured at an unlisted temperature: a = 8.108 Å (Day et al., Journal of Solid State Chemistry, 2011; COD 1563080). The relaxed volume is 0.7% smaller. In the measured cell, the relaxed fractional coordinates put every atom within 0.01 Å of its measured place."], "notes_on_the_results": {"notes": ["Relaxed Ba₂MgWO₆: space group Fm-3m, 10 atoms in the primitive cell, 13.23 Å³ per atom, 7.26 g/cm³", "Neighbours: Ba has 12 O at 2.86 Å [BaO₁₂ cuboctahedron]. Mg has 6 O at 2.12 Å [MgO₆ octahedron]. W has 6 O at 1.93 Å [WO₆ octahedron]. O has 1 W at 1.93 Å, 1 Mg at 2.12 Å and 4 Ba at 2.86 Å. The shortest Ba–Mg distance is 3.50 Å and Ba–W 3.50 Å.", "Elemental O couldn't be calculated in AM05, so there is no formation energy.", "Magnetism: no moments survive from a start with parallel spins.", "Band gap (AM05): 2.94 eV, indirect, from Γ to X. The least direct gap is 2.99 eV, at X."]}, "run_times": {"this_calculation": ["VASP, AM05 single point, 2 runs (10 atoms): 35 s (4×4×4 k-mesh, spin-polarised, light settings) and 49 s (6×6×6 k-mesh) on 16 vCPUs (AMD EPYC).", "The learned potential PET-OMat, finite-difference Hessian to precondition DFT's relaxation (10 atoms): 8 s on 4 vCPUs (AMD EPYC).", "VASP, AM05 relaxation (10 atoms, 4×4×4 k-mesh, 3 steps): 82 s on 16 vCPUs (AMD EPYC).", "VASP, AM05 single point with band energies (10 atoms, 4×4×4 k-mesh, bands at 50 k-points): 65 s on 16 vCPUs (AMD EPYC).", "Together these used 62 vCPU-minutes."]}}